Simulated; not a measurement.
{"formula": "BiWO4F", "space_group": "C2/m", "property": "relaxed structure and formation energy", "method": {"name": "r²SCAN", "program": "dft", "known_error": "On oxides and halides in our tests, it missed measured formation enthalpies by 0.07 eV per atom and volumes by 1% on average. Its competing phases and elements may have used any of our builds. Put on one zero, their energies agreed within 0.13 meV per atom in nine of ten, but about one magnetic run in fifty ended in another state."}, "notes": ["A learned potential took the relaxation's first steps, and DFT finished it. No distortion of lower symmetry was looked for, except any that an order of spins or orbitals brings, so the crystal may be unstable against one.", "The values with spin–orbit coupling rest on a further run, with no atom moved. All the others leave it out. In our tests on four compounds of Pb, formation energies lay 0.12 eV per atom below measured enthalpies on average without the coupling, and 0.03 below with it.", "The hull is built from a list of measured and predicted phases of these elements, in the same method. Most of those were relaxed by a learned potential and then loosely by DFT, which in a few left the potential's cell as it was.", "In our tests the cohesive energies of 22 transition metals missed by 0.4 eV per atom on average, and a compound carries its elements' errors in proportion.", "Without spin–orbit coupling, which lowers free atoms of Tl, Pb, Bi and Po, the cohesive energy is too high.", "A label such as O1 counts that element's sites, in the structure's order.", "Our list of phases has no other structure of this formula, so none was compared.", "With spin–orbit coupling a gap in r²SCAN is usually too narrow, so it needn't be nearer the real one than the gap without."], "structure": {"cell": {"a": 9.812, "b": 7.468, "c": 7.184, "beta": 107.96}, "sites": [["Bi", "4i", 0.2009, 0, 0.1318], ["W", "4i", 0.3493, 0, 0.7108], ["O", "4i", 0.25, 0, 0.4574], ["O", "4i", 0.4665, 0, 0.2572], ["O", "8j", 0.1946, 0.3103, 0.1673], ["F", "4i", 0.0105, 0, 0.8266]], "relaxed_in": "r²SCAN", "before_relaxation": {"source": "a calculated one from the Alexandria database", "space_group": "C2/m", "cell": {"a": 9.885, "b": 7.573, "c": 7.351, "beta": 108.35}, "sites": [["Bi", "4i", 0.2006, 0, 0.1358], ["W", "4i", 0.3483, 0, 0.712], ["O", "4i", 0.2473, 0, 0.4582], ["O", "4i", 0.4644, 0, 0.2549], ["O", "8j", 0.1955, 0.3088, 0.1663], ["F", "4i", 0.0156, 0, 0.8309]]}}, "values": {"formation_energy_eV_per_atom": -2.13, "energy_above_hull_meV_per_atom": 41, "cohesive_energy_eV_per_atom": 5.34, "band_gap_eV": 4.53, "gap_is_direct": false, "least_direct_gap_eV": 4.63, "density_g_per_cm3": 6.31, "volume_Å3_per_atom": 17.88, "magnetic_order": "none", "formation_energy_with_spin_orbit_eV_per_atom": -2.04, "band_gap_with_spin_orbit_eV": 3.96, "least_direct_gap_with_spin_orbit_eV": 4.07, "dimensions_of_bonding": 3, "is_polar": false, "nearest_neighbours_Å": {"W–O": 1.75, "Bi–F": 2.18}, "neighbours": {"Bi": "2 F at 2.18 and 2.40 Å and 6 O (4 at 2.24 to 2.48 and 2 at 3.01 Å)", "W": "4 O (1 at 1.75, 1 at 1.78 and 2 at 1.79 Å) [WO₄ tetrahedron, angles 105 to 111°]", "O1": "1 W at 1.78 Å and 1 Bi at 2.24 Å (W–O–Bi 160°)", "O2": "1 W at 1.75 Å and 1 Bi at 2.48 Å (W–O–Bi 167°)", "O3": "1 W at 1.79 Å and 2 Bi at 2.33 and 3.01 Å", "F": "2 Bi at 2.18 and 2.40 Å (112° apart)"}, "shortest_distances_of_other_pairs_Å": {"Bi–W": 3.74, "Bi–Bi": 3.81}, "lowest_mixture_of_other_formulas": [{"formula": "Bi2W2O9", "space_group": "Pbcn", "share_of_atoms": 0.619, "formation_energy_eV_per_atom": -1.993, "structure_is_from": "the Materials Project"}, {"formula": "BiF3", "space_group": "Pnma", "share_of_atoms": 0.191, "formation_energy_eV_per_atom": -2.612, "structure_is_from": "the Materials Project"}, {"formula": "WO3", "space_group": "Pbcn", "share_of_atoms": 0.191, "formation_energy_eV_per_atom": -2.313, "structure_is_from": "the Materials Project"}], "energy_above_that_mixture_meV_per_atom": 41}, "notes_on_the_results": {"notes": ["Through its 6 O and 2 F, Bi shares edges with 3 Bi and 1 W, and corners with 4 W. Through its 4 O, W shares an edge with 1 Bi, and corners with 4 Bi.", "The formation energy is relative to rhombohedral Bi, bcc W, O₂ molecules and F₂ molecules.", "No moments survive from a start with parallel spins.", "The band gap is indirect, from a point near k = (0.67, 0, 0.2) to the zone-boundary point k = (1, 0, −0.5). The least direct gap lies at a point near k = (0.85, 0, −0.69). Here k is in the reciprocal axes of the conventional cell.", "Without spin–orbit coupling, a wide gap in r²SCAN of an oxide of Bi is typically within about 10% of the measured edge of absorption."]}, "run_times": {"relaxation_and_ground_state": ["The learned potential PET-MAD, first guess at the structure, which DFT may not use (14 atoms): 10 s on 4 vCPUs (AMD EPYC).", "r²SCAN single point, 2 runs (14 atoms): 7 s (30 k-points) and 11 s (45 k-points, spin-polarised) on 4 vCPUs (AMD EPYC).", "r²SCAN single point (14 atoms, 180 k-points): 9 s on 16 vCPUs (AMD EPYC).", "r²SCAN relaxation (14 atoms, 45 k-points, 7 steps): 9 s on 16 vCPUs (AMD EPYC).", "r²SCAN single point with band energies, 3 runs (14 atoms, 45 k-points): from 6 s (bands at 52 k-points) to 10 s (bands at 108 k-points) on 16 vCPUs (AMD EPYC), summing to 25 s.", "r²SCAN+SOC single point with band energies, 2 runs (14 atoms, 30 k-points): 10 s (bands at 13 k-points) and 14 s (with a search for the band edges over many further k-points) on 16 vCPUs (AMD EPYC).", "Together these used 20 vCPU-minutes."]}}